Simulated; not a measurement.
{"formula": "PaC2", "space_group": "I4/mmm", "property": "relaxed structure and formation energy", "method": {"name": "r²SCAN", "program": "dft", "known_error": "On compounds of Pa to Cm in our tests, with or without rVV10, it missed over 50 measured formation enthalpies by 0.07 to 0.08 eV per atom and 147 volumes by 2.2% on average."}, "notes": ["A learned potential took the relaxation's first steps, and DFT finished it. No distortion of lower symmetry was looked for, except any that an order of spins or orbitals brings, so the crystal may be unstable against one.", "The values with spin–orbit coupling rest on a further run, with no atom moved. All the others leave it out. With Pa to Cm we haven't tested the coupling's effect on the formation energy, which can differ much between functionals.", "The hull is built from a list of measured and predicted phases of these elements, in the same method. Most of those were relaxed by a learned potential and then loosely by DFT, which in a few left the potential's cell as it was.", "In our tests the cohesive energies of Th to Cm missed by up to 1 eV per atom.", "The states at the Fermi level are averaged over about 0.1 eV.", "A real form can lie above another if it is made at high pressure or temperature. DFT can also misrank two forms, as r²SCAN puts rutile above anatase, and hcp Co above bcc.", "Few compounds of Pa have been made, so a missing competing phase is likelier than usual.", "Protactinium has no stable isotope, so this crystal is radioactive.", "DFT can miss strong correlation in the 5f bands of protactinium, so the real states at the Fermi level may be quite different."], "caution": "Some of these results are doubtful; see the notes after them.", "values": {"formation_energy_eV_per_atom": -0.378, "energy_above_hull_meV_per_atom": 17, "cohesive_energy_eV_per_atom": 7.58, "band_gap_eV": 0.0, "states_at_fermi_level_per_eV_per_atom": 0.79, "unenhanced_sommerfeld_coefficient_mJ_per_K2_per_mol_of_atoms": 1.87, "density_g_per_cm3": 10.58, "volume_Å3_per_atom": 13.34, "magnetic_order": "none", "formation_energy_with_spin_orbit_eV_per_atom": -0.391, "band_gap_with_spin_orbit_eV": 0.0, "states_at_fermi_level_with_spin_orbit_per_eV_per_atom": 0.8, "dimensions_of_bonding": 3, "is_polar": false, "nearest_neighbours_Å": {"C–C": 1.36, "Pa–C": 2.37}, "neighbours": {"Pa": "10 C (2 at 2.37 and 8 at 2.65 Å) and 4 Pa at 3.62 Å", "C": "1 C at 1.36 Å and 5 Pa (1 at 2.37 and 4 at 2.65 Å)"}, "lowest_mixture_of_other_formulas": [{"formula": "PaC", "space_group": "Fm-3m", "share_of_atoms": 0.667, "formation_energy_eV_per_atom": -0.572, "structure_is_from": "the Materials Project"}, {"formula": "C", "share_of_atoms": 0.333}], "energy_above_that_mixture_meV_per_atom": 3}, "structure": {"cell": {"a": 3.623, "c": 6.096}, "sites": [["Pa", "2a", 0, 0, 0], ["C", "4e", 0, 0, 0.3884]], "relaxed_in": "r²SCAN", "before_relaxation": {"source": "a calculated one from the Materials Project", "space_group": "I4/mmm", "cell": {"a": 3.621, "c": 6.092}, "sites": [["Pa", "2a", 0, 0, 0], ["C", "4e", 0, 0, 0.388]]}}, "notes_on_the_results": {"notes": ["In a separate calculation of its elastic constants at 0 K, a strain lowered the structure's energy, so it came out mechanically unstable. These values are for it undistorted.", "The formation energy is relative to tetragonal Pa and graphite.", "The crystal lies 17 meV per atom above another structure of this formula, one built by analogy with a form of ThC₂, in space group C2/c. That structure has a formation energy of −0.394 eV per atom and 13.6 Å³ per atom, and is listed with 6 atoms in its primitive cell. On its own mesh of k-points, that structure's gap is zero in r²SCAN.", "The relaxed crystal is itself among the listed phases, one from the Materials Project, and the Materials Project or the COD lists a sample in its space group.", "No lower state came from starting with parallel or opposed spins."]}, "run_times": {"relaxation_and_ground_state": ["r²SCAN single point, 10 runs: from 3 s (3 atoms, 800 k-points, light settings) to 52 s (6 atoms, 500 k-points, spin-polarised, light settings) on 4 vCPUs (AMD EPYC), summing to 2.5 min.", "r²SCAN relaxation (3 atoms, 972 k-points, 7 steps): 16 s on 4 vCPUs (AMD EPYC).", "r²SCAN relaxation (3 atoms, 5,488 k-points, 8 steps): 25 s on 16 vCPUs (AMD EPYC).", "r²SCAN single point with band energies (3 atoms, 1,152 k-points, bands at 463 k-points): 9 s on 4 vCPUs (AMD EPYC).", "r²SCAN single point with density of states (3 atoms, 3,456 k-points): 11 s on 4 vCPUs (AMD EPYC).", "r²SCAN+SOC single point with density of states (3 atoms, 3,456 k-points): 22 s on 16 vCPUs (AMD EPYC).", "Together these used 25 vCPU-minutes."]}}